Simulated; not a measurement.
{"formula": "Ti4IrSb2", "space_group": "I4/mcm", "property": "relaxed structure and formation energy", "method": {"name": "r²SCAN", "program": "dft", "known_error": "On compounds other than oxides and halides in our tests, it missed measured formation enthalpies by 0.06 eV per atom and volumes by 1.6% on average. Its competing phases and elements may have used any of our builds. Put on one zero, their energies agreed within 0.13 meV per atom in nine of ten, but about one magnetic run in fifty ended in another state."}, "notes": ["A learned potential took the relaxation's first steps, and DFT finished it. No distortion of lower symmetry was looked for, except any that an order of spins or orbitals brings, so the crystal may be unstable against one.", "The values with spin–orbit coupling rest on a further run, with no atom moved and the spins started along c. All the others leave it out.", "The hull is built from a list of measured and predicted phases of these elements, in the same method. Most of those were relaxed by a learned potential and then loosely by DFT, which in a few left the potential's cell as it was.", "In our tests the cohesive energies of 22 transition metals missed by 0.4 eV per atom on average, and a compound carries its elements' errors in proportion.", "The states at the Fermi level are averaged over about 0.1 eV.", "The formation energy is relative to ω-Ti (lower in r²SCAN than its usual form), fcc Ir and rhombohedral Sb.", "Our list of phases has no other structure of this formula, so none was compared."], "caution": "Some of these results are doubtful; see the notes after them.", "values": {"formation_energy_eV_per_atom": -0.639, "energy_above_hull_meV_per_atom": 55, "cohesive_energy_eV_per_atom": 5.06, "band_gap_eV": 0.0, "states_at_fermi_level_per_eV_per_atom": 0.47, "unenhanced_sommerfeld_coefficient_mJ_per_K2_per_mol_of_atoms": 1.11, "density_g_per_cm3": 7.58, "volume_Å3_per_atom": 19.62, "magnetic_order": "antiferromagnetic", "kind_of_order_is_decided_in_this_method": true, "net_moment_μB_per_formula_unit": 0.0, "formation_energy_with_spin_orbit_eV_per_atom": -0.643, "band_gap_with_spin_orbit_eV": 0.0, "states_at_fermi_level_with_spin_orbit_per_eV_per_atom": 0.51, "dimensions_of_bonding": 3, "is_polar": false, "nearest_neighbours_Å": {"Ir–Ir": 2.54, "Ti–Ir": 2.64, "Ti–Sb": 2.83}, "neighbours": {"Ti": "2 Ir at 2.64 Å, 4 Sb (1 at 2.83, 1 at 2.89 and 2 at 3.04 Å) and 7 Ti at 3.08 to 3.27 Å", "Ir": "2 Ir at 2.54 Å and 8 Ti at 2.64 Å", "Sb": "8 Ti (2 at 2.83, 2 at 2.89 and 4 at 3.04 Å)"}, "shortest_distances_of_other_pairs_Å": {"Sb–Sb": 3.96}, "lowest_mixture_of_other_formulas": [{"formula": "Ti10IrSb5", "space_group": "I422", "share_of_atoms": 0.703, "formation_energy_eV_per_atom": -0.613, "structure_is_by_analogy": true}, {"formula": "TiIrSb", "space_group": "F-43m", "share_of_atoms": 0.198, "formation_energy_eV_per_atom": -0.937, "structure_is_by_analogy": true}, {"formula": "Ti2Ir", "space_group": "I4/mmm", "share_of_atoms": 0.099, "formation_energy_eV_per_atom": -0.781, "structure_is_by_analogy": true}], "energy_above_that_mixture_meV_per_atom": 55}, "structure": {"cell": {"a": 10.391, "c": 5.089}, "sites": [["Ti", "16k", 0.0833, 0.2067, 0], ["Ir", "4a", 0, 0, 0.25], ["Sb", "8h", 0.1458, 0.6458, 0]], "relaxed_in": "r²SCAN", "before_relaxation": {"source": "a calculated one, made by putting other elements into a structure from the Materials Project or the Crystallography Open Database and relaxing it with the learned potential PET-OMat", "space_group": "I4/mcm", "cell": {"a": 10.411, "c": 5.084}, "sites": [["Ti", "16k", 0.0851, 0.205, 0], ["Ir", "4a", 0, 0, 0.25], ["Sb", "8h", 0.1414, 0.6414, 0]]}}, "notes_on_the_results": {"notes": ["DFT often gives a metal weak moments that the real one lacks, so this one's may not be real."]}, "run_times": {"relaxation_and_ground_state": ["The learned potential PET-MAD, first guess at the structure, which DFT may not use (14 atoms): 11 s on 4 vCPUs (Intel Xeon).", "r²SCAN single point, 38 runs: from 10 s (14 atoms, 160 k-points, light settings) to 6.0 min (28 atoms, 160 k-points, spin-polarised) on 4 vCPUs, summing to 64 min.", "r²SCAN single point (14 atoms, 160 k-points, spin-polarised, light settings): 38 s on 16 vCPUs (AMD EPYC).", "r²SCAN relaxation, 5 runs (5 steps): from 29 s (14 atoms, 160 k-points) to 4.4 min (14 atoms, 160 k-points, spin-polarised) on 4 vCPUs, summing to 9.2 min.", "r²SCAN single point with band energies (28 atoms, 160 k-points, bands at 72 k-points, spin-polarised): 66 s on 16 vCPUs (AMD EPYC).", "r²SCAN single point with density of states (28 atoms, 32 k-points, 256-point k-mesh for the density of states, spin-polarised): 70 s on 4 vCPUs (Intel Xeon 6975P-C).", "r²SCAN+SOC single point with density of states (28 atoms, 32 k-points, 256-point k-mesh for the density of states): 8 s on one H100 GPU.", "Together these used 5.4 vCPU-hours and 8 s of an H100."]}}